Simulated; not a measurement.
{"material": "amorphous Zr₀.₆Nb₀.₄O₂.₂ on 4H-SiC", "family": "amorphous insulators on GaN and silicon carbide", "design": {"channel": "4H-SiC", "host": "Zr", "guest": "Nb", "share": 0.4, "nitrogen": 0}, "what": "band alignment of amorphous Zr₀.₆Nb₀.₄O₂.₂ on 4H-SiC(0001)", "method": "The line-up is the mean of 10 stacks in r²SCAN, and the insulator's edges are the median of 6 vibrating cells in dielectric-dependent PBE0. All were quenched with the learned potential PET-MAD. The channel's edges are HSE06's, with spin–orbit coupling. The code is our DFT code, but for the channel's lattice and spin–orbit shift and the permittivity, which are VASP's. The interfaces are abrupt, with no interlayer. A stack has a gap if r²SCAN gives it over 0.3 eV at its one k-point. The others are averaged in, and the barriers are unsound if they are the majority. The optical permittivity is from r²SCAN in VASP.", "check_against_measurements": {"summary": "Barriers for holes were compared with 18 photoemission values from three groups, mostly of simple oxides on GaN. A change of insulator within one group's values was 0.63 eV off, against 1.03 eV for predicting no change, but among the metal oxides alone it was hardly better than predicting no change. Barriers for electrons failed the same check (1.6 eV off, no better than no change), and oxynitrides, the interface's own dipole and the other properties are unchecked.", "properties": {"barrier for holes": {"bar": "missed, with an error in a change of 0.63 eV, where 0.5 was allowed and predicting no change gives 1.03", "least_change_taken_as_resolved": "0.65 eV"}}, "failed": {"barrier for electrons": "an error in a change of 1.63 eV, against a bar of 0.50 and 1.60 for predicting no change"}}, "known_limit": "Against 12 measured cases on GaN and SiC, ten of this method's conduction edges were within about 0.8 eV, as often high as low. MgO's was about 3 eV too low, and that of an oxide of Al and Ti 1.5 eV too high. So a change in the barrier for electrons between insulators was no better than predicting none.", "caveats": ["By our own rule, a cell is partly crystallised if its cations' strongest Bragg peak is over half a perfect crystal's. Glassy ones have 0.15 to 0.4 of it, and some lie between.", "The hybrid's gaps of these glasses can miss those of real films by about 2 eV either way. Silica's is 9.9 eV against a measured 8.9 (Afanas'ev and Stesmans, 2000), and MgO's barriers on GaN are 2.3 eV for holes and 0.1 for electrons, against a measured 1.2 and 2.8 (Supardan and colleagues, 2019)."], "percent_of_stacks_with_a_gap": 100.0, "channel_gap_ev": 3.137, "values": {"electron_barrier_ev": -0.065, "hole_barrier_ev": 2.18, "insulator_gap_ev": 5.253, "density_g_cm3": 4.49, "optical_permittivity": 4.114}, "standard_errors_of_sampling": {"electron_barrier_ev": 0.138, "hole_barrier_ev": 0.103, "insulator_gap_ev": 0.16, "density_g_cm3": 0.119, "optical_permittivity": 0.13}, "partly_crystallised_but_counted_with_the_rest": {"stacks": "0 of 10", "cells_of_the_glass": "0 of 6"}, "definitions": "The barrier for holes is the channel's valence edge less the insulator's, and that for electrons is the insulator's conduction edge less the channel's. By our own rule, the glass's valence edge passes over one filled level for every 20 anions, which in oxides usually puts it 0.2 to 0.7 eV under the highest, and with nitrogen can put it further. Its conduction edge passes over up to as many empty levels that are spread over fewer than ten atoms.", "run_times": ["r²SCAN and HSE06 on the channel's crystal in our DFT code (8 atoms): 8 s on 16 vCPUs (Intel Xeon).", "melt, quench and vibrations of the glass with PET-MAD, 6 runs (96 atoms): 1,374 to 2,342 s each on 4 vCPUs (AMD EPYC).", "r²SCAN relaxation of the glass in our DFT code, 6 runs (96 atoms): 196 to 757 s each on 16 vCPUs (Intel Xeon).", "levels of the glass in our DFT code, once with HSE06 and twice with dielectric-dependent PBE0, 6 runs (96 atoms): 239 to 352 s each on 16 vCPUs (AMD EPYC, Intel Xeon).", "melt and quench of the insulator on the channel with PET-MAD, 10 runs (276 atoms): 1,049 to 2,522 s each on 16 vCPUs (AMD EPYC, Intel Xeon).", "r²SCAN relaxation of the stack in our DFT code, 10 runs (372 atoms): 208 to 604 s each on 16 vCPUs (Intel Xeon)."]}